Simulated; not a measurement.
{"formula": "Na2AgPdF6", "space_group": "P1", "property": "relaxed structure and formation energy", "method": {"name": "r²SCAN", "program": "dft", "known_error": "On oxides and halides in our tests, it missed measured formation enthalpies by 0.07 eV per atom and volumes by 1% on average. Its competing phases and elements may have used any of our builds. Put on one zero, their energies agreed within 0.13 meV per atom in nine of ten, but about one magnetic run in fifty ended in another state."}, "notes": ["A learned potential took the relaxation's first steps, and DFT finished it. No distortion of lower symmetry was looked for, except any that an order of spins or orbitals brings, so the crystal may be unstable against one.", "The hull is built from a list of measured and predicted phases of these elements, in the same method. Most of those were relaxed by a learned potential and then loosely by DFT, which in a few left the potential's cell as it was.", "In our tests the cohesive energies of 22 transition metals missed by 0.4 eV per atom on average, and a compound carries its elements' errors in proportion.", "A label such as Na1 counts that element's sites, in the structure's order.", "The formation energy is relative to bcc Na, fcc Ag, fcc Pd (ferromagnetic in r²SCAN, unlike the real metal; the moments lower that metal by about 10 meV per Pd atom) and F₂ molecules.", "r²SCAN can choose the wrong magnetic order, or give one to a crystal that really has none."], "caution": "Some of these results are doubtful; see the notes after them.", "structure": {"cell": {"a": 5.642, "b": 5.665, "c": 5.987, "alpha": 62.95, "beta": 62.41, "gamma": 60.94}, "sites": [["Na", "1a", 0, 0, 0], ["Na", "1a", 0.4871, 0.4808, 0.5293], ["Ag", "1a", 0.2014, 0.1961, 0.3903], ["Pd", "1a", 0.6925, 0.6884, 0.9162], ["F", "1a", 0.047, 0.7842, 0.7039], ["F", "1a", 0.3384, 0.6003, 0.1524], ["F", "1a", 0.4184, 0.0676, 0.6928], ["F", "1a", 0.6044, 0.8913, 0.157], ["F", "1a", 0.7914, 0.4498, 0.7015], ["F", "1a", 0.8886, 0.3093, 0.1945]], "relaxed_in": "r²SCAN", "before_relaxation": {"source": "a calculated one from the Alexandria database", "space_group": "P1", "cell": {"a": 5.739, "b": 5.771, "c": 6.096, "alpha": 62.86, "beta": 62.29, "gamma": 60.85}, "sites": [["Na", "1a", 0, 0, 0], ["Na", "1a", 0.4882, 0.4817, 0.5257], ["Ag", "1a", 0.2018, 0.1979, 0.3862], ["Pd", "1a", 0.6941, 0.6919, 0.9077], ["F", "1a", 0.0479, 0.7924, 0.6934], ["F", "1a", 0.3407, 0.5981, 0.1469], ["F", "1a", 0.4219, 0.0668, 0.682], ["F", "1a", 0.6006, 0.8986, 0.1489], ["F", "1a", 0.7972, 0.4505, 0.6927], ["F", "1a", 0.8973, 0.3176, 0.1826]]}}, "values": {"formation_energy_eV_per_atom": -2.038, "energy_above_hull_meV_per_atom": 27, "cohesive_energy_eV_per_atom": 3.48, "band_gap_eV": 0.29, "gap_is_direct": false, "least_direct_gap_eV": 0.57, "density_g_per_cm3": 4.39, "volume_Å3_per_atom": 14.16, "magnetic_order": "ferromagnetic", "kind_of_order_is_decided_in_this_method": true, "net_moment_μB_per_formula_unit": 1.0, "dimensions_of_bonding": 3, "is_polar": true, "nearest_neighbours_Å": {"Pd–F": 1.98, "Na–F": 2.22, "Ag–F": 2.24}, "neighbours": {"Na1": "6 F at 2.22 to 2.44 Å [NaF₆ octahedron, uneven bonds, angles 72 to 107°]", "Na2": "6 F at 2.24 to 2.50 Å [NaF₆ octahedron, uneven bonds, angles 67 to 110°]", "Ag": "6 F at 2.24 to 2.49 Å [AgF₆ octahedron, uneven bonds, angles 81 to 100°]", "Pd": "6 F at 1.98 to 2.21 Å [PdF₆ octahedron, uneven bonds, angles 84 to 96°]", "F1, F2, F3, F4, F5 and F6": "1 Pd at 1.98 to 2.21 Å, 2 Na at 2.22 to 2.50 Å and 1 Ag at 2.24 to 2.49 Å"}, "shortest_distances_of_other_pairs_Å": {"Na–Ag": 3.09, "Na–Pd": 3.11}, "lowest_mixture_of_other_formulas": [{"formula": "Na2PdF6", "space_group": "P321", "share_of_atoms": 0.45, "formation_energy_eV_per_atom": -2.256, "structure_is_from": "the Materials Project"}, {"formula": "Na2PdF4", "space_group": "P2_1/c", "share_of_atoms": 0.35, "formation_energy_eV_per_atom": -2.337, "structure_is_from": "the Materials Project"}, {"formula": "AgF", "space_group": "P6_3/mmc", "share_of_atoms": 0.2, "formation_energy_eV_per_atom": -1.159, "structure_is_from": "our own calculations"}], "energy_above_that_mixture_meV_per_atom": 27}, "notes_on_the_results": {"notes": ["Through its 6 F, Na1 shares a face with 1 Ag, edges with 3 Pd, and corners with 6 Na (Na–F–Na 119 to 133°) and 3 Ag. Through its 6 F, Na2 shares a face with 1 Pd, edges with 3 Ag, and corners with 6 Na (Na–F–Na 119 to 133°) and 3 Pd. Through its 6 F, Ag shares a face with 1 Na, edges with 3 Na, and corners with 3 Na and 6 Pd. Through its 6 F, Pd shares a face with 1 Na, edges with 3 Na, and corners with 3 Na and 6 Ag.", "The AgF in the mixture lies 20 meV per atom below a measured form, which is in space group Fm-3m (COD 9008598).", "Another structure of this formula, one from the Materials Project in space group Fm-3m, lies 126 meV per atom above the crystal.", "The band gap is indirect, from Γ to the zone-boundary point k = (0.5, 0, 0). Both edges of the gap belong to the majority spin. The least direct gap within one spin lies at a point near k = (0.21, 0, −0.18). Here k is in the reciprocal axes of the conventional cell.", "Without a U, the gap in r²SCAN of a compound with moments on an open d shell can be several times too narrow."]}, "run_times": {"relaxation_and_ground_state": ["The learned potential PET-MAD, first guess at the structure, which DFT may not use (10 atoms): 10 s on 4 vCPUs (Intel Xeon).", "r²SCAN single point, 2 runs (10 atoms): 28 s (4×4×4 k-mesh, spin-polarised) and 33 s (5×5×5 k-mesh, light settings) on 4 vCPUs (Intel Xeon).", "r²SCAN single point, 15 runs (spin-polarised): from 10 s (10 atoms, 5×5×5 k-mesh, light settings) to 67 s (20 atoms, 168 k-points) on 16 vCPUs (Intel Xeon), summing to 5.7 min.", "r²SCAN relaxation, 4 runs (spin-polarised): from 52 s (10 atoms, 294 k-points, 2 steps) to 2.5 min (20 atoms, 168 k-points, 5 steps) on 16 vCPUs (Intel Xeon), summing to 6.7 min.", "r²SCAN single point with band energies, 2 runs (10 atoms, 336 k-points, spin-polarised): 30 s (bands at 29 k-points) and 52 s (bands at 485 k-points) on 16 vCPUs (Intel Xeon).", "Together these used 3.7 vCPU-hours."]}}